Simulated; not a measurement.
{"formula": "OsBr2Cl8", "space_group": "C2/m", "property": "relaxed structure and formation energy", "method": {"name": "r²SCAN+rVV10", "program": "dft", "known_error": "On crystals of molecules or chains in our tests, it missed measured formation enthalpies by 0.07 eV per atom and volumes by 3% on average. Its competing phases and elements may have used any of our builds. Put on one zero, their energies agreed within 0.13 meV per atom in nine of ten, but about one magnetic run in fifty ended in another state."}, "notes": ["The values with spin–orbit coupling rest on a further run, with no atom moved and the spins started along c. All the others leave it out.", "The hull is built from a list of measured and predicted phases of these elements, in the same method. Most of those were relaxed by a learned potential and then loosely by DFT, which in a few left the potential's cell as it was.", "In our tests the cohesive energies of 22 transition metals missed by 0.4 eV per atom on average, and a compound carries its elements' errors in proportion.", "The states at the Fermi level are averaged over about 0.1 eV.", "The cohesive energy is relative to free atoms, and not to free molecules.", "A label such as Cl1 counts that element's sites, in the structure's order.", "The formation energy is relative to hcp Os, solid Br₂ and Cl₂ molecules.", "Our list of phases has no other structure of this formula, so none was compared.", "Without a U, r²SCAN+rVV10 can turn an insulating oxide or halide with moments into a metal.", "The magnetic orders were compared without spin–orbit coupling, which is strong on Os, and can change which is lowest.", "r²SCAN+rVV10 can give a metal moments that are too large, or that the real one lacks, and can choose the wrong order."], "caution": "Some of these results are doubtful; see the notes after them.", "structure": {"cell": {"a": 15.412, "b": 6.811, "c": 6.172, "beta": 110.09}, "sites": [["Os", "2a", 0, 0, 0], ["Br", "4i", 0.2621, 0, 0.4776], ["Cl", "4i", 0.084, 0, 0.3946], ["Cl", "4i", 0.4124, 0, 0.5693], ["Cl", "8j", 0.0954, 0.2352, 0.9429]], "relaxed_in": "r²SCAN+rVV10", "before_relaxation": {"source": "a calculated one from the Alexandria database", "space_group": "C2/m", "cell": {"a": 15.688, "b": 7.231, "c": 7.344, "beta": 112.32}, "sites": [["Os", "2a", 0, 0, 0], ["Br", "4i", 0.2556, 0, 0.4511], ["Cl", "4i", 0.0747, 0, 0.3442], ["Cl", "4i", 0.4075, 0, 0.5516], ["Cl", "8j", 0.0988, 0.2235, 0.9772]]}}, "values": {"formation_energy_eV_per_atom": -0.404, "energy_above_hull_meV_per_atom": 30, "cohesive_energy_eV_per_atom": 2.41, "band_gap_eV": 0.0, "states_at_fermi_level_per_eV_per_atom": 0.26, "unenhanced_sommerfeld_coefficient_mJ_per_K2_per_mol_of_atoms": 0.61, "density_g_per_cm3": 3.46, "volume_Å3_per_atom": 27.65, "magnetic_order": "antiferromagnetic", "kind_of_order_is_decided_in_this_method": true, "net_moment_μB_per_formula_unit": 0.0, "formation_energy_with_spin_orbit_eV_per_atom": -0.408, "band_gap_with_spin_orbit_eV": 0.0, "states_at_fermi_level_with_spin_orbit_per_eV_per_atom": 0.26, "dimensions_of_bonding": 0, "is_polar": false, "nearest_neighbours_Å": {"Br–Cl": 2.19, "Os–Cl": 2.28}, "neighbours": {"Os": "6 Cl (4 at 2.28 and 2 at 2.33 Å) [OsCl₆ octahedron]", "Br": "2 Cl at 2.19 and 2.61 Å (177° apart)", "Cl1": "1 Os at 2.33 Å and 1 Br at 2.61 Å (Os–Cl–Br 112°)", "Cl2": "1 Br at 2.19 Å", "Cl3": "1 Os at 2.28 Å"}, "lowest_mixture_of_other_formulas": [{"formula": "OsCl5", "space_group": "P-1", "share_of_atoms": 0.545, "formation_energy_eV_per_atom": -0.674, "structure_is_from": "OQMD"}, {"formula": "BrCl", "space_group": "Cmcm", "share_of_atoms": 0.364, "formation_energy_eV_per_atom": -0.132, "structure_is_from": "the Materials Project"}, {"formula": "Cl2", "space_group": "Cmce", "share_of_atoms": 0.091, "formation_energy_eV_per_atom": -0.207, "structure_is_from": "the Materials Project"}], "energy_above_that_mixture_meV_per_atom": 30}, "notes_on_the_results": {"notes": ["DFT reaches this structure both by itself and after a learned potential has taken the relaxation's first steps. No distortion of lower symmetry was looked for, except any that an order of spins or orbitals brings, so the crystal may be unstable against one.", "The strongest bonds, judged by their lengths, form separate OsBr₂Cl₈ groups, and the shortest contact between those is Cl–Cl at 3.10 Å.", "In its magnetic order, a distortion shifts atoms by up to 0.01 Å, which is averaged out in the structure that is given.", "Any gap is under 0.05 eV. Its Fermi level lies about 0.3 eV below a gap of about 0.6 eV, with 2 holes between them for every 22 atoms. The crystal's molecules are separate and have unpaired electrons, so the run could miss a gap that needs those to stay on their own molecules, or the molecules to distort or pair up.", "With spin–orbit coupling any gap is at most 0.03 eV."]}, "run_times": {"relaxation_and_ground_state": ["The learned potential PET-MAD, first guess at the structure, which DFT may not use (11 atoms): 19 s on 4 vCPUs (AMD EPYC).", "r²SCAN+rVV10 single point, 16 runs: from 4 s (11 atoms, 60 k-points, light settings) to 38 s (11 atoms, 60 k-points, spin-polarised, light settings) on 4 vCPUs, summing to 4.7 min.", "r²SCAN+rVV10 single point (22 atoms, 32 k-points, spin-polarised, light settings): 3 s on one H100 GPU.", "r²SCAN+rVV10 single point, 2 runs (22 atoms, spin-polarised, light settings): 10 s (32 k-points) and 14 s (36 k-points) on 16 vCPUs (AMD EPYC).", "r²SCAN+rVV10 relaxation, 3 runs (11 atoms, spin-polarised): from 4 s (336 k-points, 2 steps) to 6 s (120 k-points, 10 steps) on one H100 GPU, summing to 15 s.", "r²SCAN+rVV10 relaxation, 2 runs (11 atoms, spin-polarised): 18 s (48 k-points, 2 steps) and 2.0 min (128 k-points, 8 steps) on 4 vCPUs (Intel Xeon).", "r²SCAN+rVV10 relaxation, 2 runs (22 atoms, spin-polarised): 47 s (168 k-points, 2 steps) and 51 s (64 k-points, 8 steps) on 16 vCPUs (AMD EPYC).", "r²SCAN+rVV10 single point with band energies (22 atoms, 168 k-points, bands at 247 k-points, spin-polarised): 71 s on 16 vCPUs (AMD EPYC).", "r²SCAN+rVV10 single point with density of states (22 atoms, 48 k-points, 384-point k-mesh for the density of states, spin-polarised): 78 s on 16 vCPUs (Intel Xeon 6975P-C).", "r²SCAN+rVV10+SOC single point with density of states (22 atoms, 48 k-points, 384-point k-mesh for the density of states): 14 min on 16 vCPUs (AMD EPYC).", "r²SCAN+rVV10+SOC single point with band energies (22 atoms, 48 k-points, bands at 14 k-points): 46 s on 16 vCPUs (AMD EPYC).", "Together these used 5.6 vCPU-hours and 18 s of an H100."]}}